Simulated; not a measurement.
{"formula": "HgTe", "space_group": "Pnma", "property": "effective masses", "method": {"name": "r²SCAN+rVV10 without spin–orbit coupling or phonons, as the bare bands' conductivity masses, averaged over each edge's carriers at 300 K", "program": "The DFT code and BoltzTraP2 26.3.1", "known_error": "In our tests against HSE06 with spin–orbit coupling, r²SCAN's mean masses were 8% off for the electrons of 12 semiconductors and 13% off for the holes of nine, which were mostly too light."}, "notes": ["The layers lie in the bc plane.", "A carrier's mass is the harmonic mean over directions.", "The distance to the next band is the least at one k-point, among the states within 0.1 eV of the edge.", "Spin–orbit coupling on its heavy atoms can change the masses markedly.", "Coordinates of k are in the reciprocal axes of the conventional cell.", "The remaining notes are on the crystal's structure and ground state.", "With spin–orbit coupling a gap in r²SCAN+rVV10 is usually too narrow, so it needn't be nearer the real one than the gap without."], "caution": "The crystal's structure or ground state is in some doubt; see the notes after the results.", "values": {"electron_mass_mₑ": 0.16, "electron_masses_by_direction_mₑ": {"along b": 0.099, "along c": 0.14, "along a": 0.63}, "electron_mass_within_layers_mₑ": 0.12, "electron_density_of_states_mass_mₑ": 0.33, "effective_density_of_conduction_states_at_300_K_per_cm3": 4.7e+18, "conduction_bottom_at": "near k = (0, 0, 0.43)", "distance_to_the_next_conduction_band_eV": 0.16, "hole_mass_mₑ": 0.19, "hole_masses_by_direction_mₑ": {"along b": 0.073, "along c": 0.51, "along a": 2.4}, "hole_mass_within_layers_mₑ": 0.13, "hole_density_of_states_mass_mₑ": 0.42, "effective_density_of_valence_states_at_300_K_per_cm3": 6.8e+18, "valence_top_at": "Γ", "distance_to_the_next_valence_band_eV": 0.26}, "measured": ["Measured on HgTe (zincblende, F-43m): electron mass 0.03 m_e (300 K, density-of-states).", "Measured on HgTe (F-43m): electron mass 0.029 m_e (2e+15 carriers per cm³, bulk).", "Measured on HgTe (F-43m): electron mass 0.029 m_e (5.1e+17 carriers per cm³, 300 K, at Fermi level, degenerate n-type, transverse magnetic field thermopower).", "Measured on HgTe (phase not stated): electron mass 0.03 m_e (bulk, approximate value).", "Measured on HgTe (zincblende, F-43m): electron mass 0.028 m_e.", "Measured on HgTe (zincblende): electron mass 0.03 m_e (density-of-states).", "Measured on HgTe (F-43m): hole mass 0.5 m_e.", "Measured on HgTe (F-43m): hole mass 0.5 m_e (density-of-states).", "Measured on HgTe (zincblende, F-43m): hole mass 0.4 m_e (300 K).", "Measured on HgTe (F-43m): hole mass 0.4 m_e (weighted average)."], "structure": {"cell": {"a": 9.196, "b": 4.506, "c": 6.363}, "sites": [["Hg", "4c", 0.2028, 0.25, 0.0775], ["Te", "4c", 0.4152, 0.25, 0.7721]], "relaxed_in": "r²SCAN+rVV10", "starting_structure": "a calculated one from the Alexandria database"}, "ground_state": {"method": "r²SCAN+rVV10", "program": "dft", "energy_above_hull_meV_per_atom": 20, "magnetic_order": "none"}, "notes_on_the_results": {"notes": ["The remaining notes are on the crystal's structure and ground state.", "The crystal lies 20 meV per atom above another structure of this formula, a measured one (COD 1537778) in space group F-43m.", "In r²SCAN+rVV10, a gap as narrow as this crystal's is often half the real one, or less."]}, "run_times": {"this_property": ["r²SCAN+rVV10 single point with band energies, 2 runs (8 atoms, 96 k-points): 17 s (bands at 1 k-point) and 20 s (bands at 48 k-points) on 4 vCPUs.", "r²SCAN+rVV10 single point with band energies, 5 runs (8 atoms, 96 k-points): from 10 s (bands at 159 k-points) to 16 s (bands at 320 k-points) on 16 vCPUs (AMD EPYC), summing to 69 s.", "BoltzTraP2, band interpolation and Boltzmann transport (8 atoms, 4 bands, 660 irreducible k-points): 17 s on 4 vCPUs (AMD EPYC).", "Together these used 22 vCPU-minutes."]}}